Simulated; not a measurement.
{"material": "amorphous SiO₂/largely crystalline HfO₂ with an oxide layer of 50% Tb and 50% Tm", "family": "dipole layers between amorphous silica and largely crystalline hafnia", "design": {"dopant": "Tb", "codopant": "Tm", "share": 50}, "added_cations_1e14_per_cm2": {"Tb": 3.63, "Tm": 3.63}, "method": "Learned potentials made this structure. NEP89 quenched the two films, and PET-MAD relaxed them, and then, with every mass set to 25 u, melted the middle of the stack at 5000 K, held it at 3200 K for 4.5 ps, cooled it to 1400 K in 9 ps and then to 100 K, and relaxed it. r²SCAN in our DFT code at 500 eV (PAW, Γ point, dipole correction) then relaxed it for up to 12 steps, towards 0.12 eV/Å. Atoms tagged 0 stayed where the potentials put them, and those tagged 2 moved as one body. The undoped stacks' and crystalline oxides' values were calculated beforehand in our DFT code, with the same PAW files. A threshold shift is the vacuum step of a blank, which is the same stack with a layer of HfO₂, less this stack's. The learned potential is poor for open 4f shells, so it melted Y in place of Tb, and only the DFT relaxation tells the two apart. There Tb is trivalent, with its 4f electrons held in the core, so their levels are left out of the gap. The learned potential is poor for open 4f shells, so it melted Lu in place of Tm, and only the DFT relaxation tells the two apart. There Tm is trivalent, with its 4f electrons held in the core, so their levels are left out of the gap.", "check_against_measurements": "This method missed its check: for six elements, differences between mean shifts were 0.32 V off, where 0.25 was allowed and predicting no change gives 0.44. That supports a large change's direction, and not its size. The other quantities are unchecked. No measured shift was compared for Tb. No measured shift was compared for Tm.", "limits": "There is no silicon channel, gate metal or fixed charge, and the layer was put at the interface by hand. The potentials have no explicit long-range electrostatics. PET-MAD's energies favour large dipoles more than r²SCAN's do, so it probably exaggerates differences between layers. The slab's free faces can set its gap. The melt's height is fixed by an assumed volume for each oxide, which the added thickness mostly repeats.", "note": "This is one small glass. Its step scatters from glass to glass by 0.6 to 1.2 V, depending on the layer, so only the mean of many is a prediction. A state's shares are as our DFT code divides it among the atoms, and another division would give other shares.", "caution": "Some of these results are doubtful; see the notes after them.", "zero_of_the_shifts": "The blank only adds HfO₂ to HfO₂, which should shift nothing, yet its vacuum step lies 0.26 ± 0.05 V from that of the stack with no layer, for an unknown cause. So the zero of these shifts is unsure by about that much, and those from the blank were mostly more negative than the measured ones.", "threshold_shift_of_all_cells_V": {"mean": -0.295, "standard_error": 0.077, "cells": 128, "mean_from_the_stack_with_no_layer": -0.03}, "r2SCAN": {"vacuum_step_hafnia_less_silica_eV": -0.164, "slab_gap_eV": 4.02, "highest_filled_state_shares": {"O": 0.95, "Si": 0.0, "Hf": 0.05, "Tb": 0.0, "Tm": 0.0}, "lowest_empty_state_shares": {"O": 0.6, "Si": 0.05, "Hf": 0.26, "Tb": 0.06, "Tm": 0.03}, "threshold_shift_V": -1.425, "largest_force_left_eV_per_angstrom": 0.387, "dopants": {"Tb": {"effective_coordination_number": 5.41, "oxygen_bond_angstrom": 2.28, "share_of_its_oxygens_on_Si": 0.41, "share_of_its_oxygens_on_Hf": 0.59}, "Tm": {"effective_coordination_number": 5.36, "oxygen_bond_angstrom": 2.22, "share_of_its_oxygens_on_Si": 0.52, "share_of_its_oxygens_on_Hf": 0.43}}, "Si_O_Si_bridges": 43, "oxygens_on_one_Si": 11, "O_O_bonds": 0}, "structure_from_the_learned_potentials": {"cell_angstrom": [10.5, 10.5, 29.0], "elements": "O Si O O Si O O O O O O O Si Si O O Si Si O O Si O O O O O O Si Si O Si Si O Si Si Si O Si O O O Si Si O O O O O Si Si O O Si Si O O O O O O Si O O O O Si O O O O Si O O O O Hf O O Hf O O O O O O O Hf O O O O O O Hf O O O O Hf O O O Hf Hf O O Hf Hf O O O O O O O O Hf O Hf O Hf Hf O Hf O Hf O Hf O Hf Hf O Hf O O Hf O Hf Hf O O Hf O Hf Tb O Tm O O Tb O O O O Tm O O O O Tm O Tm Tb Tb", "tags": "11101010001001110000010010011111101100010101111100010010000101001011001012222211221111222121212211221211112221111112122212222121211121212221121111111111111111111111", "positions_angstrom": [[2.149, 4.587, 10.076], [1.869, 7.714, 11.686], [9.462, 0.374, 11.688], [10.174, 3.996, 5.163], [5.628, 2.404, 14.564], [6.128, 1.006, 5.641], [5.7, 1.517, 10.163], [4.032, 7.667, 8.265], [0.287, 7.834, 7.479], [8.171, 8.088, 7.829], [3.645, 0.956, 11.952], [9.475, 1.37, 5.555], [5.433, 10.312, 6.536], [3.409, 3.84, 9.483], [9.605, 9.041, 9.807], [7.483, 9.464, 11.045], [9.619, 8.668, 8.229], [2.504, 10.096, 6.797], [2.319, 4.42, 5.542], [2.261, 8.677, 5.995], [0.765, 8.012, 5.935], [6.838, 7.105, 9.884], [1.303, 0.606, 6.424], [10.314, 9.224, 5.324], [9.66, 5.028, 11.948], [5.412, 8.695, 6.218], [7.575, 3.194, 5.465], [3.82, 6.653, 13.913], [4.171, 1.014, 10.41], [4.633, 4.199, 10.636], [8.276, 5.578, 12.534], [8.711, 10.371, 10.404], [10.266, 4.224, 9.752], [4.936, 7.294, 6.961], [5.388, 4.495, 12.066], [0.739, 4.723, 11.0], [6.409, 2.52, 7.768], [6.594, 1.3, 8.829], [6.242, 6.45, 7.408], [3.309, 2.181, 9.618], [8.523, 5.543, 8.387], [6.862, 7.984, 11.267], [10.264, 0.127, 6.208], [8.085, 0.972, 9.387], [1.266, 3.809, 12.294], [1.005, 8.994, 11.988], [6.95, 4.837, 11.933], [5.566, 8.25, 12.137], [9.132, 2.937, 5.872], [0.816, 5.0, 5.796], [6.099, 10.469, 8.018], [2.626, 7.848, 10.279], [6.217, 2.586, 6.142], [9.75, 4.507, 8.261], [2.658, 5.78, 14.628], [9.269, 3.171, 7.476], [0.504, 5.069, 7.394], [4.152, 6.164, 6.084], [0.719, 6.55, 5.231], [4.258, 9.905, 10.08], [3.755, 4.588, 6.315], [4.63, 5.632, 12.931], [2.544, 9.824, 8.389], [3.454, 4.271, 7.878], [4.639, 7.706, 14.875], [7.463, 6.754, 8.4], [5.178, 3.156, 13.059], [4.45, 1.219, 14.577], [3.888, 0.28, 6.395], [4.923, 3.544, 5.816], [3.401, 8.782, 9.262], [9.679, 10.195, 7.671], [2.475, 9.847, 14.695], [2.701, 2.388, 21.817], [10.476, 2.38, 22.011], [4.106, 7.63, 22.307], [2.734, 0.631, 23.768], [7.985, 0.632, 23.768], [2.578, 1.051, 15.812], [1.751, 6.204, 18.939], [10.469, 5.876, 22.016], [7.979, 4.131, 23.782], [3.437, 4.099, 17.928], [0.831, 0.298, 16.579], [1.295, 2.088, 19.005], [6.713, 8.086, 18.674], [9.352, 4.127, 22.307], [2.729, 4.128, 23.777], [0.295, 0.625, 23.826], [0.222, 4.839, 15.861], [2.693, 5.874, 21.819], [8.54, 5.425, 14.113], [7.943, 5.874, 21.821], [7.851, 5.777, 19.557], [7.952, 2.39, 21.821], [10.476, 9.375, 22.008], [3.958, 0.636, 20.003], [9.03, 7.582, 20.207], [1.443, 2.379, 23.399], [7.982, 7.628, 23.772], [6.78, 0.44, 19.461], [5.541, 7.634, 23.837], [3.605, 5.847, 19.53], [0.755, 8.933, 15.317], [8.863, 1.695, 17.741], [8.761, 4.071, 20.153], [4.105, 4.131, 22.306], [6.694, 2.382, 23.404], [5.222, 9.379, 22.015], [7.551, 4.044, 17.948], [1.096, 7.654, 16.73], [1.186, 9.502, 19.188], [9.094, 6.236, 18.032], [4.17, 6.44, 17.549], [6.314, 9.969, 16.622], [0.291, 7.628, 23.831], [5.54, 4.472, 17.499], [5.545, 0.631, 23.829], [9.357, 7.626, 22.304], [5.538, 4.131, 23.835], [5.322, 0.452, 18.092], [4.111, 0.633, 22.303], [2.73, 7.627, 23.774], [6.689, 5.88, 23.407], [5.226, 2.383, 22.014], [7.777, 2.407, 19.338], [5.219, 5.882, 22.02], [7.979, 9.306, 19.62], [2.7, 9.378, 21.818], [3.166, 2.495, 19.277], [5.556, 7.794, 16.999], [9.24, 0.676, 20.131], [1.442, 9.375, 23.399], [0.195, 7.519, 14.044], [7.952, 9.378, 21.819], [0.026, 0.633, 18.514], [0.288, 4.126, 23.833], [9.362, 0.627, 22.301], [6.692, 9.379, 23.401], [9.239, 9.44, 18.038], [6.549, 6.114, 16.541], [1.438, 5.875, 23.403], [4.166, 9.244, 18.0], [3.053, 9.353, 19.69], [2.043, 5.542, 16.77], [3.593, 1.403, 17.487], [0.111, 7.592, 18.625], [7.081, 1.75, 14.686], [3.982, 7.686, 20.223], [4.282, 9.599, 13.303], [8.072, 7.219, 12.182], [5.396, 3.527, 15.694], [9.478, 9.769, 14.7], [3.851, 4.047, 20.317], [2.91, 2.724, 12.973], [2.032, 2.562, 14.794], [5.859, 5.464, 19.317], [3.037, 7.701, 12.877], [5.729, 2.503, 18.556], [9.567, 8.978, 12.685], [1.137, 6.274, 11.641], [0.439, 5.404, 13.834], [8.602, 5.077, 16.297], [8.203, 0.434, 15.987]]}, "structure_after_r2SCAN": {"cell_angstrom": [10.5, 10.5, 29.0], "elements": "O Si O O Si O O O O O O O Si Si O O Si Si O O Si O O O O O O Si Si O Si Si O Si Si Si O Si O O O Si Si O O O O O Si Si O O Si Si O O O O O O Si O O O O Si O O O O Si O O O O Hf O O Hf O O O O O O O Hf O O O O O O Hf O O O O Hf O O O Hf Hf O O Hf Hf O O O O O O O O Hf O Hf O Hf Hf O Hf O Hf O Hf O Hf Hf O Hf O O Hf O Hf Hf O O Hf O Hf Tb O Tm O O Tb O O O O Tm O O O O Tm O Tm Tb Tb", "tags": "11101010001001110000010010011111101100010101111100010010000101001011001012222211221111222121212211221211112221111112122212222121211121212221121111111111111111111111", "positions_angstrom": [[2.158, 4.392, 10.135], [1.847, 7.394, 11.546], [9.529, 0.24, 11.709], [10.174, 3.996, 5.163], [5.486, 1.766, 14.303], [6.128, 1.006, 5.641], [5.612, 1.416, 10.121], [4.032, 7.667, 8.265], [0.287, 7.834, 7.479], [8.171, 8.088, 7.829], [3.355, 1.186, 11.8], [9.475, 1.37, 5.555], [5.433, 10.312, 6.536], [3.376, 3.695, 9.404], [9.599, 9.004, 9.821], [7.475, 9.379, 11.086], [9.619, 8.668, 8.229], [2.504, 10.096, 6.797], [2.319, 4.42, 5.542], [2.261, 8.677, 5.995], [0.765, 8.012, 5.935], [6.807, 7.094, 9.855], [1.303, 0.606, 6.424], [10.314, 9.224, 5.324], [9.474, 4.898, 11.875], [5.412, 8.695, 6.218], [7.575, 3.194, 5.465], [3.592, 6.002, 13.79], [4.028, 1.05, 10.344], [4.685, 3.923, 10.442], [8.1, 5.453, 12.473], [8.674, 10.33, 10.46], [10.24, 4.06, 9.704], [4.936, 7.294, 6.961], [5.382, 4.002, 11.917], [0.668, 4.587, 10.927], [6.409, 2.52, 7.768], [6.594, 1.3, 8.829], [6.242, 6.45, 7.408], [3.271, 2.054, 9.309], [8.523, 5.543, 8.387], [6.753, 7.928, 11.266], [10.264, 0.127, 6.208], [8.056, 0.95, 9.454], [1.11, 3.75, 12.284], [1.332, 8.86, 11.933], [6.814, 4.702, 11.824], [5.382, 8.156, 12.022], [9.132, 2.937, 5.872], [0.816, 5.0, 5.796], [6.099, 10.469, 8.018], [2.675, 7.666, 10.2], [6.217, 2.586, 6.142], [9.75, 4.507, 8.261], [2.413, 5.036, 14.391], [9.269, 3.171, 7.476], [0.504, 5.069, 7.394], [4.152, 6.164, 6.084], [0.719, 6.55, 5.231], [4.067, 9.866, 10.25], [3.755, 4.588, 6.315], [4.314, 4.836, 12.855], [2.544, 9.824, 8.389], [3.454, 4.271, 7.878], [4.449, 6.816, 14.859], [7.463, 6.754, 8.4], [5.359, 2.606, 12.807], [4.243, 0.662, 14.248], [3.888, 0.28, 6.395], [4.923, 3.544, 5.816], [3.359, 8.741, 9.263], [9.679, 10.195, 7.671], [2.31, 9.271, 14.542], [2.388, 1.438, 21.595], [10.162, 1.43, 21.79], [3.792, 6.68, 22.085], [2.42, -0.319, 23.546], [7.672, -0.318, 23.547], [2.395, 0.48, 15.62], [1.433, 5.236, 18.639], [10.156, 4.927, 21.794], [7.666, 3.181, 23.561], [3.163, 3.115, 17.743], [0.666, -0.346, 16.394], [1.043, 1.177, 18.862], [6.456, 7.179, 18.504], [9.039, 3.177, 22.086], [2.416, 3.179, 23.556], [-0.019, -0.325, 23.605], [-0.137, 4.068, 15.62], [2.379, 4.924, 21.598], [8.304, 5.241, 14.054], [7.629, 4.924, 21.6], [7.542, 4.856, 19.325], [7.638, 1.44, 21.6], [10.162, 8.425, 21.786], [3.676, -0.325, 19.816], [8.79, 6.649, 19.959], [1.13, 1.429, 23.178], [7.668, 6.678, 23.551], [6.528, -0.492, 19.287], [5.227, 6.684, 23.615], [3.279, 4.914, 19.314], [0.622, 8.329, 15.241], [8.619, 0.83, 17.571], [8.471, 3.146, 19.944], [3.792, 3.181, 22.085], [6.38, 1.433, 23.182], [4.908, 8.429, 21.794], [7.227, 3.13, 17.789], [0.822, 6.749, 16.373], [0.9, 8.564, 18.896], [8.774, 5.296, 17.777], [3.86, 5.477, 17.343], [6.058, 9.092, 16.452], [-0.023, 6.678, 23.61], [5.24, 3.556, 17.336], [5.232, -0.319, 23.608], [9.044, 6.676, 22.082], [5.225, 3.181, 23.614], [5.064, -0.511, 17.931], [3.798, -0.317, 22.082], [2.416, 6.678, 23.553], [6.376, 4.93, 23.186], [4.913, 1.434, 21.792], [7.486, 1.482, 19.165], [4.905, 4.932, 21.799], [7.74, 8.373, 19.388], [2.386, 8.428, 21.597], [2.916, 1.537, 19.133], [5.239, 6.871, 16.801], [8.988, -0.264, 19.92], [1.128, 8.425, 23.178], [0.281, 7.186, 13.639], [7.638, 8.428, 21.598], [-0.229, -0.242, 18.327], [-0.026, 3.176, 23.612], [9.049, -0.323, 22.08], [6.378, 8.43, 23.18], [8.984, 8.566, 17.749], [6.268, 5.207, 16.429], [1.124, 4.925, 23.182], [3.897, 8.293, 17.839], [2.742, 8.417, 19.484], [1.799, 4.455, 16.528], [3.364, 0.472, 17.302], [-0.174, 6.64, 18.285], [6.917, 1.139, 14.632], [3.634, 6.739, 20.009], [3.665, 9.454, 12.704], [7.919, 7.098, 12.172], [5.04, 2.878, 15.398], [9.359, 9.141, 14.533], [3.558, 3.121, 20.108], [2.85, 2.934, 13.199], [1.964, 2.239, 14.927], [5.54, 4.564, 19.134], [2.954, 7.053, 12.705], [5.452, 1.555, 18.358], [9.69, 8.709, 12.457], [0.827, 6.233, 11.186], [0.116, 5.068, 13.796], [8.242, 4.138, 16.062], [7.929, -0.4, 15.832]]}, "notes_on_the_results": {"known_limit": "Where our DFT code holds a lanthanide's 4f shell in the core, it uses pslibrary's PAW files with an added f projector. That projector was set by agreement with VASP, so a repeat in VASP isn't wholly independent. "}, "run_times": ["melt and quench of 2 cells with the learned potential PET-MAD, 64 runs (164 atoms): 1,967 to 5,433 s each on 4 vCPUs (AMD EPYC, Intel Xeon).", "r²SCAN relaxation in our DFT code, 128 runs (164 atoms): 155 to 978 s each on 16 vCPUs (AMD EPYC, Intel Xeon).", "HSE06 single point in our DFT code, 4 runs (164 atoms): 608 to 1,750 s each on 16 vCPUs (AMD EPYC, Intel Xeon)."]}